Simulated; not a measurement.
{"material": "Ni₂In₃ on 4H-SiC(0001)", "family": "contacts to silicon carbide", "design": {"semiconductor": "4H-SiC", "face": "(0001)", "contact": "Ni2In3"}, "name": "Ni₂In₃ on 4H-SiC(0001)", "semiconductor": "4H-SiC", "semiconductor_face": "(0001)", "contact": "Ni2In3", "contact_structure": "relaxed from COD 1538148", "contact_space_group": "P-3m1", "spin": "none, so any magnetic order is left out", "terminating_element": null, "segregated_element": null, "method": "Periodic cells of alternating semiconductor and contact, each with two interfaces and its own orientation of the contact, which takes the strain. The learned potential PET-MAD chose each cell's endings and arrangement. Our DFT code then relaxed all but the semiconductor's middle in r²SCAN (PAW, 480 eV). A barrier joins r²SCAN's Fermi level to the bulk's HSE06 band edges through the electrostatic potential in that middle, with spin–orbit coupling in the valence edge. It is the named face's, and the interface energy is the mean of that face's and the opposite one's. The interface energy is against the bulk semiconductor and the strained contact, whose strain energy is the learned potential's, at the chemical potentials given, which are in the middle of any range that is left free, and against the pure element for any added atoms. That with no reservoir has each cell at the potentials that favour it least, of those that the two crystals allow. A relaxation has settled once its forces are under 0.12 eV/Å and the next step promises under 0.03 eV, or once they are under 0.35 eV/Å and two steps have gained under 0.03 eV.", "check_against_measurements": {"summary": "This method failed its comparison with measurements on such contacts. Against 8 published barriers of cleanly laid or reacted contacts on bare 6H-SiC, it was 0.39 eV off (root mean square), and 0.18 eV too high on average. Seven more, on oxygen-covered 3C-SiC, were 0.71 eV too low. Over all 15, the difference between two contacts was 0.51 eV off, which is worse than the 0.41 eV of predicting none, and had the right sign in only 12 of 23 pairs that differ by 0.2 eV or more. Most compounds, and interface energies, are unchecked. The calculated gaps are 0.11 to 0.14 eV under the measured ones in Hara's thesis (Kyoto University). So these values are this method's, and aren't known to be a real contact's.", "properties": {}}, "notes": ["on this polar face the barrier is rough, as the potential's slope in the semiconductor's middle is followed in a straight line to the face", "every interface is clean and at 0 K; the search lets the outer 3 to 4 Å of each crystal mix, which for a reactive metal can take up most or all of the contact, as that may be only 11 Å thick", "the search is short and can miss the lowest arrangement, and the barriers have no image lowering or band bending", "the k-mesh is shifted to leave out the zone's centre, so states at a band's very edge aren't sampled; a negative barrier means that the Fermi level lies in the band, and its size is rough", "VASP supplied the band edges' small steps from the k-mesh to the true extrema, and the spin–orbit shift", "the search could add or remove outer atoms, so the element that meets the contact needn't be the one that usually ends this face"], "electron_barrier_eV": 1.19, "hole_barrier_eV": 1.94, "hse06_band_gap_eV": 3.14, "interface_energy_J_per_m2": 1.69, "interface_energy_with_no_reservoir_J_per_m2": 2.17, "values_are": "means over the cells", "cells_without_a_result": 0, "barrier_standard_error_eV": 0.16, "barrier_standard_error_is": "from the 0.27 eV by which such a contact's cells usually scatter", "chemical_potentials_against_the_elements_eV": {"Si": -0.36, "C": -0.36, "Ni": -0.28, "In": -0.19}, "cells": [{"contact_face": "(10-10)", "contact_strains_percent": [5.2, 0.9], "area_angstrom2": 49.2, "formula": "C54In21Ni18Si59", "electron_barrier_eV": 1.01, "hole_barrier_eV": 2.12, "interface_energy_J_per_m2": 1.75, "rough_electron_barrier_at_the_opposite_face_eV": 1.5, "k_mesh": [6, 4, 1], "largest_force_eV_per_angstrom": 0.061, "relaxation_settled": true, "thickest_mixed_layer_angstrom": 0.0, "contact_atoms": 39, "contact_atoms_over_3.6_angstrom_from_the_semiconductors": 22, "structure_from_the_learned_potential": {"lattice_angstrom": [[0.0, 5.327, 0.0], [-9.227, 0.0, 0.0], [-0.591, 1.961, 38.09]], "species": ["In", "In", "In", "In", "In", "Ni", "Ni", "Ni", "Ni", "Ni", "In", "Si", "Si", "Si", "Si", "Si", "C", "C", "C", "C", "C", "C", "Si", "Si", "Si", "Si", "Si", "Si", "C", "C", "C", "C", "C", "C", "Si", "Si", "Si", "Si", "Si", "Si", "C", "C", "C", "C", "C", "C", "Si", "Si", "Si", "Si", "Si", "Si", "C", "C", "C", "C", "C", "C", "Si", "Si", "Si", "Si", "Si", "Si", "C", "C", "C", "C", "C", "C", "Si", "Si", "Si", "Si", "Si", "Si", "C", "C", "C", "C", "C", "C", "Si", "Si", "Si", "Si", "Si", "Si", "C", "C", "C", "C", "C", "C", "Si", "Si", "Si", "Si", "Si", "Si", "C", "C", "C", "C", "C", "C", "Si", "Si", "Si", "Si", "Si", "Si", "C", "C", "C", "C", "C", "C", "Si", "Si", "Si", "Si", "Si", "Si", "Ni", "Ni", "Ni", "In", "Ni", "Ni", "In", "In", "In", "In", "Ni", "Ni", "In", "In", "In", "In", "Ni", "Ni", "In", "In", "Ni", "Ni", "In", "In", "In", "In", "Ni", "Ni"], "cartesian_positions_angstrom": [[-8.258, 3.366, -16.124], [-3.584, 3.445, -16.039], [-4.863, 0.909, -15.462], [-1.514, 1.22, -15.212], [-7.662, 0.777, -15.012], [-2.041, 4.1, -13.793], [-9.064, 2.585, -13.673], [-6.929, 4.034, -13.605], [-4.493, 4.517, -13.582], [-3.432, 1.919, -13.576], [-9.196, 5.147, -12.609], [-1.628, 2.491, -12.32], [-5.005, 2.745, -12.282], [-2.996, 0.135, -12.284], [-6.061, 0.257, -12.253], [-7.445, 2.372, -12.206], [-1.551, 2.653, -10.43], [-3.066, 0.01, -10.404], [-4.658, 2.692, -10.393], [-6.128, 0.016, -10.371], [-7.683, 2.632, -10.358], [-9.215, 5.306, -10.364], [-3.097, 1.792, -9.79], [-1.519, 4.436, -9.79], [-7.684, 4.434, -9.783], [-0.008, 1.744, -9.783], [-4.608, 4.453, -9.763], [-6.152, 1.776, -9.703], [-3.085, 1.779, -7.894], [-1.542, 4.432, -7.892], [-0.007, 1.772, -7.887], [-7.682, 4.434, -7.882], [-4.608, 4.442, -7.874], [-6.15, 1.774, -7.839], [-1.543, 0.885, -7.256], [-9.226, 3.548, -7.253], [-3.073, 3.55, -7.245], [-7.697, 0.882, -7.239], [-4.609, 0.886, -7.231], [-6.15, 3.556, -7.232], [-9.228, 3.552, -5.355], [-1.54, 0.886, -5.358], [-6.149, 3.553, -5.343], [-7.693, 0.886, -5.348], [-3.074, 3.55, -5.352], [-4.611, 0.887, -5.344], [-7.691, 4.438, -4.723], [-9.23, 1.776, -4.727], [-4.612, 4.438, -4.721], [-6.153, 1.775, -4.723], [-1.538, 4.439, -4.727], [-3.074, 1.775, -4.723], [-7.69, 4.44, -2.836], [-9.227, 1.776, -2.836], [-4.614, 4.44, -2.836], [-6.152, 1.776, -2.836], [-1.538, 4.44, -2.836], [-3.076, 1.776, -2.836], [-6.152, 5.327, -2.205], [-7.69, 2.664, -2.205], [-3.076, 5.327, -2.205], [-4.614, 2.664, -2.205], [0.0, 0.0, -2.205], [-1.538, 2.664, -2.205], [-6.152, 5.327, -0.312], [-7.69, 2.664, -0.312], [-3.076, 5.327, -0.312], [-4.614, 2.664, -0.312], [0.0, 0.0, -0.312], [-1.538, 2.664, -0.312], [-7.69, 4.44, 0.312], [-9.227, 1.776, 0.312], [-4.614, 4.44, 0.312], [-6.152, 1.776, 0.312], [-1.538, 4.44, 0.312], [-3.076, 1.776, 0.312], [-7.69, 4.44, 2.199], [-9.227, 1.776, 2.199], [-4.614, 4.44, 2.199], [-6.152, 1.776, 2.199], [-1.538, 4.44, 2.199], [-3.076, 1.776, 2.199], [-9.227, 3.552, 2.83], [-1.538, 0.888, 2.83], [-6.152, 3.552, 2.83], [-7.69, 0.888, 2.83], [-3.076, 3.552, 2.83], [-4.614, 0.888, 2.83], [-9.23, 3.547, 4.736], [-1.535, 0.885, 4.734], [-6.153, 3.562, 4.724], [-7.693, 0.891, 4.728], [-3.072, 3.555, 4.731], [-4.61, 0.895, 4.724], [-7.698, 4.443, 5.344], [-9.23, 1.771, 5.366], [-4.61, 4.448, 5.337], [-6.154, 1.784, 5.327], [-1.535, 4.439, 5.361], [-3.068, 1.777, 5.346], [-6.151, 1.786, 7.212], [-4.61, 4.451, 7.228], [-7.701, 4.443, 7.238], [-3.065, 1.775, 7.245], [-1.534, 4.441, 7.269], [-9.229, 1.769, 7.279], [-4.61, 2.667, 7.815], [-6.165, 0.012, 7.825], [-7.68, 2.673, 7.86], [-3.07, 5.329, 7.88], [-1.539, 2.674, 7.9], [-9.226, 5.311, 7.919], [-4.614, 2.662, 9.697], [-6.176, 0.023, 9.708], [-7.663, 2.671, 9.765], [-3.068, 5.317, 9.783], [-1.537, 2.67, 9.832], [-0.007, 5.276, 9.838], [-4.688, 4.436, 10.267], [-9.202, 1.753, 10.314], [-6.126, 1.78, 10.357], [-3.087, 1.783, 10.368], [-7.604, 4.419, 10.496], [-1.57, 4.424, 10.617], [-3.568, 0.068, 11.859], [-4.534, 2.805, 11.888], [-8.958, 0.168, 11.966], [-8.936, 2.739, 12.818], [-6.763, 4.1, 12.901], [-1.761, 4.293, 13.089], [-6.269, 1.312, 13.082], [-2.412, 1.703, 13.301], [-4.278, 4.462, 14.145], [-8.852, 5.152, 14.492], [-6.431, 0.276, 15.508], [-2.049, 0.328, 15.54], [-6.633, 2.996, 15.546], [-1.812, 3.053, 15.777], [-8.761, 1.5, 16.966], [-4.266, 1.467, 16.704], [-8.803, 4.19, 16.94], [-4.196, 4.184, 16.767], [-1.919, 5.021, 18.035], [-6.467, 4.807, 18.028], [-8.832, 0.391, 19.392], [-4.176, 0.382, 19.377], [-8.847, 3.146, 19.468], [-4.164, 3.112, 19.299], [-1.921, 1.542, 20.456], [-6.51, 1.432, 20.252], [-1.927, 4.258, 20.487], [-6.498, 4.107, 20.566]]}, "structure_relaxed_in_r2scan": {"lattice_angstrom": [[0.0, 5.327, 0.0], [-9.227, 0.0, 0.0], [-0.506, 2.018, 38.032]], "species": ["In", "In", "In", "In", "In", "Ni", "Ni", "Ni", "Ni", "Ni", "In", "Si", "Si", "Si", "Si", "Si", "C", "C", "C", "C", "C", "C", "Si", "Si", "Si", "Si", "Si", "Si", "C", "C", "C", "C", "C", "C", "Si", "Si", "Si", "Si", "Si", "Si", "C", "C", "C", "C", "C", "C", "Si", "Si", "Si", "Si", "Si", "Si", "C", "C", "C", "C", "C", "C", "Si", "Si", "Si", "Si", "Si", "Si", "C", "C", "C", "C", "C", "C", "Si", "Si", "Si", "Si", "Si", "Si", "C", "C", "C", "C", "C", "C", "Si", "Si", "Si", "Si", "Si", "Si", "C", "C", "C", "C", "C", "C", "Si", "Si", "Si", "Si", "Si", "Si", "C", "C", "C", "C", "C", "C", "Si", "Si", "Si", "Si", "Si", "Si", "C", "C", "C", "C", "C", "C", "Si", "Si", "Si", "Si", "Si", "Si", "Ni", "Ni", "Ni", "In", "Ni", "Ni", "In", "In", "In", "In", "Ni", "Ni", "In", "In", "In", "In", "Ni", "Ni", "In", "In", "Ni", "Ni", "In", "In", "In", "In", "Ni", "Ni"], "cartesian_positions_angstrom": [[-8.356, 3.322, -16.095], [-3.611, 3.442, -15.976], [-4.822, 0.888, -15.498], [-1.485, 1.162, -15.176], [-7.635, 0.721, -15.08], [-2.05, 4.104, -13.784], [-9.044, 2.535, -13.67], [-6.9, 4.007, -13.568], [-4.508, 4.591, -13.57], [-3.42, 1.96, -13.578], [-9.185, 5.144, -12.621], [-1.601, 2.512, -12.311], [-4.994, 2.792, -12.292], [-2.995, 0.154, -12.276], [-6.097, 0.25, -12.221], [-7.455, 2.35, -12.192], [-1.546, 2.66, -10.424], [-3.064, 0.02, -10.401], [-4.661, 2.698, -10.402], [-6.128, 0.019, -10.349], [-7.676, 2.635, -10.35], [-9.211, 5.308, -10.365], [-3.095, 1.799, -9.794], [-1.516, 4.445, -9.793], [-7.685, 4.436, -9.779], [-0.003, 1.746, -9.785], [-4.605, 4.456, -9.762], [-6.15, 1.781, -9.696], [-3.085, 1.784, -7.894], [-1.541, 4.434, -7.891], [-0.006, 1.776, -7.885], [-7.681, 4.436, -7.877], [-4.605, 4.445, -7.871], [-6.147, 1.778, -7.834], [-1.542, 0.886, -7.261], [-9.227, 3.551, -7.254], [-3.073, 3.553, -7.247], [-7.696, 0.884, -7.242], [-4.608, 0.889, -7.234], [-6.147, 3.56, -7.233], [-9.228, 3.552, -5.354], [-1.541, 0.887, -5.358], [-6.149, 3.555, -5.341], [-7.693, 0.888, -5.347], [-3.074, 3.55, -5.35], [-4.61, 0.887, -5.343], [-7.691, 4.44, -4.725], [-9.23, 1.776, -4.729], [-4.611, 4.439, -4.723], [-6.152, 1.776, -4.726], [-1.538, 4.44, -4.729], [-3.074, 1.776, -4.725], [-7.69, 4.44, -2.836], [-9.227, 1.776, -2.836], [-4.614, 4.44, -2.836], [-6.152, 1.776, -2.836], [-1.538, 4.44, -2.836], [-3.076, 1.776, -2.836], [-6.152, 5.327, -2.205], [-7.69, 2.664, -2.205], [-3.076, 5.327, -2.205], [-4.614, 2.664, -2.205], [0.0, 0.0, -2.205], [-1.538, 2.664, -2.205], [-6.152, 5.327, -0.312], [-7.69, 2.664, -0.312], [-3.076, 5.327, -0.312], [-4.614, 2.664, -0.312], [0.0, 0.0, -0.312], [-1.538, 2.664, -0.312], [-7.69, 4.44, 0.312], [-9.227, 1.776, 0.312], [-4.614, 4.44, 0.312], [-6.152, 1.776, 0.312], [-1.538, 4.44, 0.312], [-3.076, 1.776, 0.312], [-7.69, 4.44, 2.199], [-9.227, 1.776, 2.199], [-4.614, 4.44, 2.199], [-6.152, 1.776, 2.199], [-1.538, 4.44, 2.199], [-3.076, 1.776, 2.199], [-9.227, 3.552, 2.83], [-1.538, 0.888, 2.83], [-6.152, 3.552, 2.83], [-7.69, 0.888, 2.83], [-3.076, 3.552, 2.83], [-4.614, 0.888, 2.83], [-9.229, 3.547, 4.733], [-1.534, 0.885, 4.732], [-6.151, 3.556, 4.723], [-7.691, 0.889, 4.727], [-3.07, 3.552, 4.729], [-4.609, 0.892, 4.723], [-7.694, 4.44, 5.346], [-9.227, 1.771, 5.366], [-4.608, 4.443, 5.338], [-6.15, 1.78, 5.334], [-1.532, 4.439, 5.362], [-3.068, 1.775, 5.348], [-6.146, 1.783, 7.218], [-4.607, 4.446, 7.225], [-7.694, 4.441, 7.234], [-3.065, 1.774, 7.244], [-1.528, 4.44, 7.266], [-9.223, 1.767, 7.273], [-4.607, 2.666, 7.826], [-6.16, 0.006, 7.833], [-7.677, 2.673, 7.867], [-3.068, 5.325, 7.876], [-1.533, 2.671, 7.9], [-9.217, 5.31, 7.924], [-4.608, 2.664, 9.713], [-6.165, 0.015, 9.708], [-7.658, 2.669, 9.761], [-3.058, 5.317, 9.765], [-1.526, 2.668, 9.821], [0.014, 5.277, 9.842], [-4.679, 4.446, 10.282], [-9.194, 1.763, 10.326], [-6.132, 1.769, 10.357], [-3.07, 1.78, 10.358], [-7.576, 4.406, 10.538], [-1.552, 4.418, 10.601], [-3.45, 0.034, 11.812], [-4.558, 2.788, 11.867], [-9.013, 0.172, 11.952], [-8.968, 2.716, 12.847], [-6.839, 4.118, 12.883], [-1.766, 4.254, 13.116], [-6.318, 1.32, 13.065], [-2.448, 1.704, 13.304], [-4.314, 4.488, 14.107], [-8.89, 5.141, 14.509], [-6.435, 0.283, 15.498], [-2.142, 0.322, 15.514], [-6.669, 3.0, 15.501], [-1.821, 3.036, 15.763], [-8.751, 1.5, 16.97], [-4.306, 1.478, 16.709], [-8.818, 4.187, 16.953], [-4.189, 4.18, 16.734], [-1.934, 5.036, 18.005], [-6.462, 4.774, 18.002], [-8.867, 0.393, 19.375], [-4.179, 0.392, 19.37], [-8.86, 3.15, 19.459], [-4.18, 3.113, 19.268], [-1.924, 1.547, 20.448], [-6.519, 1.416, 20.21], [-1.963, 4.249, 20.439], [-6.553, 4.093, 20.563]]}}, {"contact_face": "(10-10)", "contact_strains_percent": [0.9, -6.5], "area_angstrom2": 65.5, "formula": "C72In30Ni24Si80", "electron_barrier_eV": 1.13, "hole_barrier_eV": 2.01, "interface_energy_J_per_m2": 1.72, "rough_electron_barrier_at_the_opposite_face_eV": 1.33, "k_mesh": [6, 2, 1], "largest_force_eV_per_angstrom": 0.061, "relaxation_settled": true, "thickest_mixed_layer_angstrom": 0.0, "contact_atoms": 54, "contact_atoms_over_3.6_angstrom_from_the_semiconductors": 33, "structure_from_the_learned_potential": {"lattice_angstrom": [[0.0, 5.327, 0.0], [-12.303, 0.0, 0.0], [1.026, -2.54, 38.798]], "species": ["In", "In", "In", "In", "In", "In", "Ni", "In", "In", "Ni", "Ni", "Ni", "Ni", "Ni", "Si", "Si", "Si", "Si", "Si", "Si", "Si", "Si", "C", "C", "C", "C", "C", "C", "C", "C", "Si", "Si", "Si", "Si", "Si", "Si", "Si", "Si", "C", "C", "C", "C", "C", "C", "C", "C", "Si", "Si", "Si", "Si", "Si", "Si", "Si", "Si", "C", "C", "C", "C", "C", "C", "C", "C", "Si", "Si", "Si", "Si", "Si", "Si", "Si", "Si", "C", "C", "C", "C", "C", "C", "C", "C", "Si", "Si", "Si", "Si", "Si", "Si", "Si", "Si", "C", "C", "C", "C", "C", "C", "C", "C", "Si", "Si", "Si", "Si", "Si", "Si", "Si", "Si", "C", "C", "C", "C", "C", "C", "C", "C", "Si", "Si", "Si", "Si", "Si", "Si", "Si", "Si", "C", "C", "C", "C", "C", "C", "C", "C", "Si", "Si", "Si", "Si", "Si", "Si", "Si", "Si", "C", "C", "C", "C", "C", "C", "C", "C", "Si", "Si", "Si", "Si", "Si", "Si", "Si", "Si", "C", "C", "C", "C", "C", "C", "C", "C", "Si", "Si", "Si", "Si", "Si", "Si", "Si", "Si", "Ni", "Ni", "Ni", "Ni", "Ni", "In", "In", "Ni", "In", "In", "In", "In", "In", "In", "In", "In", "Ni", "Ni", "Ni", "Ni", "Ni", "Ni", "In", "In", "In", "In", "In", "In", "In", "In", "In", "Ni", "Ni", "Ni", "Ni", "Ni", "Ni", "In", "In", "In"], "cartesian_positions_angstrom": [[-8.285, 4.705, -16.545], [-4.013, 4.674, -16.522], [-0.0, -0.019, -16.052], [-10.614, 2.896, -15.519], [-1.692, 2.908, -15.525], [-6.164, 2.946, -15.453], [-6.15, 0.305, -15.365], [-8.415, 1.41, -14.304], [-3.896, 1.422, -14.306], [-12.307, 3.614, -13.667], [-7.507, 4.369, -13.589], [-4.791, 4.372, -13.593], [-10.928, 1.091, -13.568], [-1.379, 1.09, -13.571], [-9.424, 4.944, -12.347], [-2.879, 4.947, -12.349], [-6.152, 0.292, -12.307], [-1.593, 2.878, -12.25], [-10.717, 2.881, -12.248], [-12.305, 5.312, -12.236], [-7.341, 2.668, -12.182], [-4.968, 2.676, -12.181], [-9.239, 5.309, -10.447], [-3.067, 5.308, -10.448], [-6.153, 0.032, -10.408], [-1.526, 2.661, -10.376], [-10.782, 2.662, -10.376], [-12.305, 5.323, -10.369], [-7.688, 2.664, -10.348], [-4.619, 2.665, -10.349], [-3.072, 1.757, -9.801], [-9.235, 1.758, -9.801], [-4.611, 4.457, -9.786], [-7.694, 4.457, -9.786], [-12.305, 1.773, -9.757], [-1.545, 4.435, -9.748], [-10.762, 4.436, -9.748], [-6.153, 1.777, -9.706], [-9.231, 1.765, -7.898], [-3.075, 1.765, -7.898], [-4.614, 4.445, -7.89], [-7.691, 4.445, -7.89], [-12.305, 1.772, -7.872], [-10.766, 4.439, -7.87], [-1.54, 4.438, -7.87], [-6.152, 1.774, -7.843], [-3.08, 3.545, -7.252], [-9.225, 3.545, -7.252], [-6.152, 3.559, -7.242], [-10.764, 0.887, -7.24], [-1.541, 0.886, -7.24], [-7.696, 0.886, -7.237], [-4.608, 0.886, -7.236], [-12.304, 3.548, -7.237], [-12.303, 3.551, -5.348], [-1.538, 0.888, -5.349], [-9.225, 3.548, -5.356], [-10.764, 0.887, -5.349], [-6.152, 3.556, -5.35], [-7.692, 0.887, -5.347], [-3.077, 3.547, -5.356], [-4.611, 0.886, -5.347], [-10.763, 4.438, -4.724], [-12.303, 1.775, -4.722], [-7.691, 4.439, -4.722], [-9.228, 1.775, -4.721], [-4.612, 4.438, -4.722], [-6.152, 1.777, -4.725], [-1.54, 4.438, -4.724], [-3.076, 1.774, -4.721], [-10.765, 4.44, -2.836], [-12.303, 1.776, -2.836], [-7.69, 4.44, -2.836], [-9.227, 1.776, -2.836], [-4.614, 4.44, -2.836], [-6.152, 1.776, -2.836], [-1.538, 4.44, -2.836], [-3.076, 1.776, -2.836], [-9.227, 5.327, -2.205], [-10.765, 2.664, -2.205], [-6.152, 5.327, -2.205], [-7.69, 2.664, -2.205], [-3.076, 5.327, -2.205], [-4.614, 2.664, -2.205], [0.0, 0.0, -2.205], [-1.538, 2.664, -2.205], [-9.227, 5.327, -0.312], [-10.765, 2.664, -0.312], [-6.152, 5.327, -0.312], [-7.69, 2.664, -0.312], [-3.076, 5.327, -0.312], [-4.614, 2.664, -0.312], [0.0, 0.0, -0.312], [-1.538, 2.664, -0.312], [-10.765, 4.44, 0.312], [-12.303, 1.776, 0.312], [-7.69, 4.44, 0.312], [-9.227, 1.776, 0.312], [-4.614, 4.44, 0.312], [-6.152, 1.776, 0.312], [-1.538, 4.44, 0.312], [-3.076, 1.776, 0.312], [-10.765, 4.44, 2.199], [-12.303, 1.776, 2.199], [-7.69, 4.44, 2.199], [-9.227, 1.776, 2.199], [-4.614, 4.44, 2.199], [-6.152, 1.776, 2.199], [-1.538, 4.44, 2.199], [-3.076, 1.776, 2.199], [-12.303, 3.552, 2.83], [-1.538, 0.888, 2.83], [-9.227, 3.552, 2.83], [-10.765, 0.888, 2.83], [-6.152, 3.552, 2.83], [-7.69, 0.888, 2.83], [-3.076, 3.552, 2.83], [-4.614, 0.888, 2.83], [-12.298, 3.553, 4.729], [-1.534, 0.894, 4.723], [-9.227, 3.549, 4.738], [-10.761, 0.885, 4.74], [-6.156, 3.554, 4.729], [-7.693, 0.885, 4.74], [-3.075, 3.557, 4.719], [-4.618, 0.894, 4.723], [-10.761, 4.435, 5.364], [-12.297, 1.779, 5.348], [-7.693, 4.434, 5.364], [-9.227, 1.777, 5.368], [-4.616, 4.444, 5.331], [-6.157, 1.78, 5.349], [-1.535, 4.444, 5.331], [-3.076, 1.781, 5.328], [-3.075, 1.784, 7.213], [-1.538, 4.445, 7.218], [-4.611, 4.445, 7.218], [-6.152, 1.781, 7.244], [-12.3, 1.782, 7.243], [-7.691, 4.43, 7.274], [-9.225, 1.777, 7.278], [-10.762, 4.429, 7.273], [-3.075, 0.011, 7.816], [-4.609, 2.671, 7.843], [-1.54, 2.67, 7.843], [-0.007, 5.334, 7.851], [-6.143, 5.334, 7.853], [-9.227, 5.335, 7.9], [-7.682, 2.646, 7.918], [-10.77, 2.645, 7.918], [-3.078, 0.015, 9.699], [-4.589, 2.679, 9.741], [-1.563, 2.678, 9.74], [-0.024, 5.33, 9.746], [-6.129, 5.33, 9.75], [-9.228, 5.33, 9.822], [-7.677, 2.612, 9.831], [-10.782, 2.61, 9.83], [-7.665, 4.42, 10.314], [-10.791, 4.419, 10.31], [-1.553, 4.447, 10.336], [-4.6, 4.446, 10.34], [-3.076, 1.792, 10.341], [-6.032, 1.737, 10.486], [-0.12, 1.734, 10.486], [-9.228, 1.769, 10.603], [-3.072, 0.145, 11.845], [-7.303, 2.854, 11.937], [-11.14, 2.852, 11.93], [-0.785, 1.378, 12.828], [-5.36, 1.384, 12.835], [-7.583, 5.25, 12.879], [-10.865, 5.25, 12.874], [-9.223, 1.789, 13.033], [-1.305, 3.984, 13.073], [-4.847, 3.994, 13.083], [-3.073, 1.748, 14.026], [-7.203, 2.512, 14.472], [-11.246, 2.52, 14.459], [-5.225, 0.29, 15.578], [-9.232, 0.29, 15.537], [-0.917, 0.279, 15.552], [-4.955, 2.909, 15.618], [-9.233, 2.933, 15.946], [-1.176, 2.899, 15.622], [-7.188, 1.453, 16.944], [-11.271, 1.436, 16.908], [-3.063, 1.425, 16.798], [-7.196, 4.111, 17.123], [-11.28, 4.097, 17.143], [-3.058, 4.107, 16.965], [-9.248, 2.128, 18.368], [-1.037, 2.188, 18.248], [-5.091, 2.232, 18.229], [-7.129, 0.364, 19.572], [-11.313, 0.343, 19.582], [-3.092, 0.334, 19.464], [-7.153, 2.989, 19.658], [-11.31, 2.939, 19.779], [-3.063, 2.964, 19.674], [-9.327, 1.481, 20.937], [-0.966, 1.479, 20.895], [-5.099, 1.494, 20.813], [-9.218, 4.099, 20.83], [-1.066, 4.096, 20.861], [-5.097, 4.1, 20.934]]}, "structure_relaxed_in_r2scan": {"lattice_angstrom": [[0.0, 5.327, 0.0], [-12.303, 0.0, 0.0], [1.048, -2.519, 38.749]], "species": ["In", "In", "In", "In", "In", "In", "Ni", "In", "In", "Ni", "Ni", "Ni", "Ni", "Ni", "Si", "Si", "Si", "Si", "Si", "Si", "Si", "Si", "C", "C", "C", "C", "C", "C", "C", "C", "Si", "Si", "Si", "Si", "Si", "Si", "Si", "Si", "C", "C", "C", "C", "C", "C", "C", "C", "Si", "Si", "Si", "Si", "Si", "Si", "Si", "Si", "C", "C", "C", "C", "C", "C", "C", "C", "Si", "Si", "Si", "Si", "Si", "Si", "Si", "Si", "C", "C", "C", "C", "C", "C", "C", "C", "Si", "Si", "Si", "Si", "Si", "Si", "Si", "Si", "C", "C", "C", "C", "C", "C", "C", "C", "Si", "Si", "Si", "Si", "Si", "Si", "Si", "Si", "C", "C", "C", "C", "C", "C", "C", "C", "Si", "Si", "Si", "Si", "Si", "Si", "Si", "Si", "C", "C", "C", "C", "C", "C", "C", "C", "Si", "Si", "Si", "Si", "Si", "Si", "Si", "Si", "C", "C", "C", "C", "C", "C", "C", "C", "Si", "Si", "Si", "Si", "Si", "Si", "Si", "Si", "C", "C", "C", "C", "C", "C", "C", "C", "Si", "Si", "Si", "Si", "Si", "Si", "Si", "Si", "Ni", "Ni", "Ni", "Ni", "Ni", "In", "In", "Ni", "In", "In", "In", "In", "In", "In", "In", "In", "Ni", "Ni", "Ni", "Ni", "Ni", "Ni", "In", "In", "In", "In", "In", "In", "In", "In", "In", "Ni", "Ni", "Ni", "Ni", "Ni", "Ni", "In", "In", "In"], "cartesian_positions_angstrom": [[-8.283, 4.683, -16.511], [-4.027, 4.644, -16.476], [0.008, -0.006, -15.952], [-10.588, 2.878, -15.499], [-1.699, 2.895, -15.513], [-6.169, 2.961, -15.432], [-6.156, 0.329, -15.356], [-8.404, 1.42, -14.278], [-3.897, 1.429, -14.285], [-12.299, 3.63, -13.67], [-7.528, 4.382, -13.571], [-4.77, 4.377, -13.58], [-10.897, 1.104, -13.546], [-1.401, 1.114, -13.556], [-9.432, 4.94, -12.337], [-2.868, 4.944, -12.342], [-6.144, 0.281, -12.315], [-1.562, 2.899, -12.242], [-10.738, 2.893, -12.237], [-12.306, 5.329, -12.238], [-7.364, 2.672, -12.191], [-4.955, 2.67, -12.195], [-9.241, 5.31, -10.438], [-3.062, 5.311, -10.441], [-6.151, 0.035, -10.41], [-1.519, 2.666, -10.371], [-10.786, 2.666, -10.367], [-12.304, 5.322, -10.364], [-7.687, 2.664, -10.35], [-4.619, 2.665, -10.355], [-3.066, 1.76, -9.807], [-9.238, 1.759, -9.803], [-4.608, 4.459, -9.792], [-7.695, 4.458, -9.79], [-12.304, 1.771, -9.753], [-1.542, 4.439, -9.742], [-10.763, 4.439, -9.74], [-6.152, 1.779, -9.709], [-9.231, 1.768, -7.895], [-3.073, 1.768, -7.898], [-4.614, 4.446, -7.891], [-7.69, 4.446, -7.89], [-12.304, 1.772, -7.865], [-10.766, 4.44, -7.862], [-1.538, 4.439, -7.863], [-6.152, 1.775, -7.845], [-3.08, 3.546, -7.254], [-9.224, 3.546, -7.254], [-6.152, 3.561, -7.248], [-10.764, 0.889, -7.24], [-1.54, 0.889, -7.24], [-7.697, 0.887, -7.242], [-4.606, 0.887, -7.243], [-12.304, 3.548, -7.237], [-12.304, 3.551, -5.345], [-1.54, 0.888, -5.347], [-9.225, 3.549, -5.354], [-10.764, 0.888, -5.346], [-6.152, 3.556, -5.352], [-7.692, 0.887, -5.348], [-3.078, 3.548, -5.355], [-4.611, 0.887, -5.349], [-10.764, 4.438, -4.726], [-12.303, 1.775, -4.723], [-7.69, 4.439, -4.726], [-9.228, 1.776, -4.724], [-4.613, 4.439, -4.726], [-6.152, 1.777, -4.728], [-1.54, 4.439, -4.726], [-3.076, 1.775, -4.724], [-10.765, 4.44, -2.836], [-12.303, 1.776, -2.836], [-7.69, 4.44, -2.836], [-9.227, 1.776, -2.836], [-4.614, 4.44, -2.836], [-6.152, 1.776, -2.836], [-1.538, 4.44, -2.836], [-3.076, 1.776, -2.836], [-9.227, 5.327, -2.205], [-10.765, 2.664, -2.205], [-6.152, 5.327, -2.205], [-7.69, 2.664, -2.205], [-3.076, 5.327, -2.205], [-4.614, 2.664, -2.205], [0.0, 0.0, -2.205], [-1.538, 2.664, -2.205], [-9.227, 5.327, -0.312], [-10.765, 2.664, -0.312], [-6.152, 5.327, -0.312], [-7.69, 2.664, -0.312], [-3.076, 5.327, -0.312], [-4.614, 2.664, -0.312], [0.0, 0.0, -0.312], [-1.538, 2.664, -0.312], [-10.765, 4.44, 0.312], [-12.303, 1.776, 0.312], [-7.69, 4.44, 0.312], [-9.227, 1.776, 0.312], [-4.614, 4.44, 0.312], [-6.152, 1.776, 0.312], [-1.538, 4.44, 0.312], [-3.076, 1.776, 0.312], [-10.765, 4.44, 2.199], [-12.303, 1.776, 2.199], [-7.69, 4.44, 2.199], [-9.227, 1.776, 2.199], [-4.614, 4.44, 2.199], [-6.152, 1.776, 2.199], [-1.538, 4.44, 2.199], [-3.076, 1.776, 2.199], [-12.303, 3.552, 2.83], [-1.538, 0.888, 2.83], [-9.227, 3.552, 2.83], [-10.765, 0.888, 2.83], [-6.152, 3.552, 2.83], [-7.69, 0.888, 2.83], [-3.076, 3.552, 2.83], [-4.614, 0.888, 2.83], [-12.3, 3.553, 4.726], [-1.534, 0.89, 4.72], [-9.228, 3.548, 4.734], [-10.762, 0.885, 4.736], [-6.156, 3.553, 4.726], [-7.693, 0.885, 4.736], [-3.076, 3.554, 4.717], [-4.618, 0.89, 4.72], [-10.762, 4.435, 5.364], [-12.299, 1.778, 5.349], [-7.693, 4.435, 5.364], [-9.228, 1.777, 5.371], [-4.616, 4.442, 5.335], [-6.156, 1.779, 5.349], [-1.536, 4.441, 5.335], [-3.076, 1.777, 5.329], [-3.077, 1.777, 7.21], [-1.541, 4.443, 7.221], [-4.613, 4.443, 7.22], [-6.152, 1.78, 7.239], [-12.304, 1.78, 7.24], [-7.691, 4.431, 7.266], [-9.228, 1.78, 7.279], [-10.766, 4.432, 7.268], [-3.078, 0.006, 7.828], [-4.609, 2.666, 7.844], [-1.545, 2.665, 7.844], [-0.008, 5.334, 7.859], [-6.146, 5.334, 7.859], [-9.228, 5.335, 7.901], [-7.679, 2.649, 7.921], [-10.778, 2.649, 7.92], [-3.078, -0.001, 9.715], [-4.589, 2.665, 9.733], [-1.567, 2.664, 9.735], [-0.023, 5.324, 9.749], [-6.133, 5.324, 9.747], [-9.228, 5.336, 9.815], [-7.669, 2.617, 9.832], [-10.789, 2.617, 9.831], [-7.67, 4.43, 10.32], [-10.786, 4.431, 10.32], [-1.545, 4.427, 10.342], [-4.612, 4.427, 10.345], [-3.079, 1.789, 10.342], [-6.021, 1.724, 10.51], [-0.134, 1.724, 10.51], [-9.228, 1.778, 10.597], [-3.079, 0.126, 11.821], [-7.31, 2.878, 11.927], [-11.133, 2.866, 11.919], [-0.764, 1.38, 12.819], [-5.386, 1.378, 12.808], [-7.611, 5.221, 12.922], [-10.842, 5.226, 12.914], [-9.221, 1.772, 12.983], [-1.276, 3.99, 13.053], [-4.878, 3.994, 13.063], [-3.077, 1.772, 13.982], [-7.206, 2.477, 14.469], [-11.236, 2.505, 14.454], [-5.23, 0.285, 15.55], [-9.229, 0.284, 15.538], [-0.901, 0.267, 15.525], [-4.944, 2.906, 15.591], [-9.225, 2.948, 15.935], [-1.194, 2.887, 15.588], [-7.175, 1.458, 16.948], [-11.272, 1.448, 16.881], [-3.062, 1.406, 16.742], [-7.181, 4.114, 17.106], [-11.283, 4.104, 17.138], [-3.055, 4.11, 16.918], [-9.245, 2.121, 18.344], [-1.049, 2.184, 18.212], [-5.065, 2.241, 18.205], [-7.127, 0.361, 19.558], [-11.304, 0.356, 19.586], [-3.078, 0.315, 19.423], [-7.155, 2.982, 19.642], [-11.305, 2.955, 19.715], [-3.047, 2.943, 19.705], [-9.317, 1.48, 20.922], [-0.969, 1.467, 20.864], [-5.086, 1.495, 20.762], [-9.22, 4.09, 20.806], [-1.047, 4.085, 20.832], [-5.088, 4.112, 20.909]]}}, {"contact_face": "(0001)", "contact_strains_percent": [5.2, 5.2], "area_angstrom2": 73.7, "formula": "C72In36Ni29Si81", "electron_barrier_eV": 1.44, "hole_barrier_eV": 1.7, "interface_energy_J_per_m2": 1.58, "rough_electron_barrier_at_the_opposite_face_eV": 1.26, "k_mesh": [4, 4, 1], "largest_force_eV_per_angstrom": 0.094, "relaxation_settled": true, "thickest_mixed_layer_angstrom": 0.0, "contact_atoms": 65, "contact_atoms_over_3.6_angstrom_from_the_semiconductors": 44, "structure_from_the_learned_potential": {"lattice_angstrom": [[9.227, 0.0, 0.0], [-4.614, 7.991, 0.0], [1.397, -1.029, 38.515]], "species": ["In", "In", "In", "In", "Ni", "In", "In", "In", "In", "Ni", "Ni", "Ni", "Ni", "Ni", "Ni", "Ni", "Ni", "Si", "Si", "Si", "Si", "Si", "Si", "Si", "Si", "Si", "C", "C", "C", "C", "C", "C", "C", "C", "C", "Si", "Si", "Si", "Si", "Si", "Si", "Si", "Si", "Si", "C", "C", "C", "C", "C", "C", "C", "C", "C", "Si", "Si", "Si", "Si", "Si", "Si", "Si", "Si", "Si", "C", "C", "C", "C", "C", "C", "C", "C", "C", "Si", "Si", "Si", "Si", "Si", "Si", "Si", "Si", "Si", "C", "C", "C", "C", "C", "C", "C", "C", "C", "Si", "Si", "Si", "Si", "Si", "Si", "Si", "Si", "Si", "C", "C", "C", "C", "C", "C", "C", "C", "C", "Si", "Si", "Si", "Si", "Si", "Si", "Si", "Si", "Si", "C", "C", "C", "C", "C", "C", "C", "C", "C", "Si", "Si", "Si", "Si", "Si", "Si", "Si", "Si", "Si", "C", "C", "C", "C", "C", "C", "C", "C", "C", "Si", "Si", "Si", "Si", "Si", "Si", "Si", "Si", "Si", "C", "C", "C", "C", "C", "C", "C", "C", "C", "Si", "Si", "Si", "Si", "Si", "Si", "Si", "Si", "Si", "Ni", "Ni", "Ni", "Ni", "In", "In", "In", "In", "In", "In", "In", "In", "Ni", "Ni", "Ni", "Ni", "In", "In", "In", "In", "Ni", "Ni", "Ni", "Ni", "In", "In", "In", "In", "In", "In", "In", "In", "Ni", "Ni", "Ni", "Ni", "In", "In", "In", "In", "Ni", "Ni", "Ni", "Ni", "In", "In", "In", "In"], "cartesian_positions_angstrom": [[5.503, 5.631, -13.866], [7.651, 2.075, -13.878], [3.175, 1.847, -13.549], [1.427, 6.139, -13.473], [-1.552, 4.519, -12.76], [-1.365, 7.095, -12.497], [0.853, 3.257, -12.424], [4.13, 7.802, -12.344], [5.497, 3.174, -12.138], [1.596, 0.985, -11.129], [5.878, 5.635, -11.14], [4.405, 1.082, -11.101], [3.1, 5.708, -11.117], [1.518, 7.492, -11.064], [0.169, 5.358, -11.082], [-1.336, 2.742, -11.046], [3.11, 3.234, -11.02], [-1.616, 4.672, -9.916], [6.364, 1.496, -9.891], [4.471, 4.589, -9.795], [1.712, 4.518, -9.795], [-0.141, 1.374, -9.729], [-0.244, 7.136, -9.712], [-2.786, 7.211, -9.701], [3.197, 7.337, -9.63], [2.992, 1.637, -9.589], [-1.556, 4.472, -7.979], [6.163, 1.748, -7.954], [4.598, 4.444, -7.915], [1.557, 4.439, -7.912], [0.004, 1.758, -7.865], [0.006, 7.103, -7.84], [-3.079, 7.119, -7.835], [3.073, 7.095, -7.788], [3.067, 1.76, -7.774], [6.157, 3.541, -7.337], [-0.014, 3.556, -7.328], [1.535, 6.211, -7.23], [-1.539, 6.215, -7.232], [4.642, 0.881, -7.228], [3.076, 3.558, -7.232], [4.62, 6.214, -7.223], [7.686, 0.892, -7.209], [1.517, 0.883, -7.177], [1.535, 6.209, -5.344], [4.624, 0.889, -5.344], [3.077, 3.557, -5.35], [4.62, 6.21, -5.341], [7.686, 0.892, -5.332], [6.153, 3.548, -5.407], [-1.538, 6.211, -5.346], [1.533, 0.888, -5.313], [-0.004, 3.557, -5.401], [3.076, 7.1, -4.717], [6.154, 1.784, -4.721], [4.622, 4.435, -4.726], [-3.074, 7.097, -4.708], [-0.006, 1.787, -4.719], [-1.54, 4.434, -4.738], [0.001, 7.1, -4.717], [3.08, 1.777, -4.714], [1.53, 4.437, -4.726], [3.076, 7.103, -2.836], [6.152, 1.776, -2.836], [4.614, 4.44, -2.836], [-3.076, 7.103, -2.836], [0.0, 1.776, -2.836], [-1.538, 4.44, -2.836], [0.0, 7.103, -2.836], [3.076, 1.776, -2.836], [1.538, 4.44, -2.836], [0.0, 0.0, -2.205], [7.69, 2.664, -2.205], [6.152, 5.327, -2.205], [-1.538, 7.991, -2.205], [1.538, 2.664, -2.205], [0.0, 5.327, -2.205], [1.538, 7.991, -2.205], [4.614, 2.664, -2.205], [3.076, 5.327, -2.205], [0.0, 0.0, -0.312], [7.69, 2.664, -0.312], [6.152, 5.327, -0.312], [-1.538, 7.991, -0.312], [1.538, 2.664, -0.312], [0.0, 5.327, -0.312], [1.538, 7.991, -0.312], [4.614, 2.664, -0.312], [3.076, 5.327, -0.312], [3.076, 7.103, 0.312], [6.152, 1.776, 0.312], [4.614, 4.44, 0.312], [-3.076, 7.103, 0.312], [0.0, 1.776, 0.312], [-1.538, 4.44, 0.312], [0.0, 7.103, 0.312], [3.076, 1.776, 0.312], [1.538, 4.44, 0.312], [3.076, 7.103, 2.199], [6.152, 1.776, 2.199], [4.614, 4.44, 2.199], [-3.076, 7.103, 2.199], [0.0, 1.776, 2.199], [-1.538, 4.44, 2.199], [0.0, 7.103, 2.199], [3.076, 1.776, 2.199], [1.538, 4.44, 2.199], [1.538, 6.215, 2.83], [4.614, 0.888, 2.83], [3.076, 3.552, 2.83], [4.614, 6.215, 2.83], [7.69, 0.888, 2.83], [6.152, 3.552, 2.83], [-1.538, 6.215, 2.83], [1.538, 0.888, 2.83], [0.0, 3.552, 2.83], [1.54, 6.211, 4.729], [4.615, 0.889, 4.728], [3.072, 3.557, 4.729], [4.614, 6.216, 4.715], [7.696, 0.89, 4.729], [6.156, 3.557, 4.729], [-1.539, 6.211, 4.729], [1.533, 0.89, 4.728], [0.001, 3.553, 4.738], [3.081, 7.101, 5.337], [6.158, 1.78, 5.342], [4.614, 4.446, 5.337], [-3.08, 7.102, 5.338], [0.0, 1.781, 5.367], [-1.533, 4.438, 5.366], [0.001, 7.097, 5.341], [3.07, 1.781, 5.34], [1.534, 4.438, 5.368], [3.068, 1.783, 7.224], [4.614, 4.452, 7.227], [6.161, 1.782, 7.227], [0.001, 7.095, 7.226], [-3.085, 7.1, 7.227], [3.086, 7.1, 7.227], [1.531, 4.437, 7.282], [-1.53, 4.437, 7.28], [-0.0, 1.786, 7.281], [4.614, 2.666, 7.821], [-1.538, 7.993, 7.821], [1.54, 7.992, 7.822], [-3.072, 5.327, 7.861], [0.0, 0.006, 7.862], [3.073, 5.328, 7.863], [1.55, 2.658, 7.925], [0.001, 5.342, 7.926], [7.678, 2.66, 7.927], [4.613, 2.678, 9.676], [-1.55, 7.987, 9.676], [1.548, 7.988, 9.678], [-3.074, 5.327, 9.76], [-0.003, 0.01, 9.763], [3.065, 5.325, 9.765], [1.571, 2.646, 9.872], [7.656, 2.647, 9.878], [-0.002, 5.366, 9.876], [4.612, 4.414, 10.326], [-3.054, 7.12, 10.325], [3.051, 7.119, 10.329], [-0.002, 7.225, 10.438], [3.18, 1.717, 10.438], [6.047, 1.719, 10.44], [-1.535, 4.441, 10.482], [0.001, 1.787, 10.483], [1.529, 4.436, 10.484], [6.1, 5.361, 11.88], [3.138, 5.358, 11.886], [4.62, 7.928, 11.881], [4.619, 0.888, 12.18], [4.628, 3.376, 12.987], [-2.141, 7.631, 12.987], [0.043, 3.544, 12.911], [2.159, 7.631, 12.991], [-2.385, 4.93, 14.39], [2.434, 4.944, 14.42], [0.008, 0.759, 14.398], [4.631, 0.888, 14.677], [2.324, 7.545, 15.639], [4.633, 3.542, 15.635], [-2.286, 7.545, 15.634], [0.012, 3.55, 15.467], [6.967, 2.232, 16.295], [4.64, 6.213, 16.378], [2.291, 2.235, 16.27], [0.019, 6.178, 16.272], [0.022, 0.899, 16.955], [-2.272, 4.874, 16.952], [4.633, 0.884, 17.153], [2.325, 4.88, 16.993], [2.277, 7.533, 18.156], [4.602, 3.51, 18.15], [-2.241, 7.566, 18.156], [0.042, 3.562, 18.071], [0.003, 0.898, 19.558], [-2.284, 4.854, 19.564], [4.649, 0.896, 19.734], [2.316, 4.87, 19.659], [2.322, 7.539, 20.732], [4.627, 3.543, 20.72], [-2.305, 7.531, 20.739], [0.027, 3.556, 20.689], [6.971, 2.227, 21.466], [4.634, 6.207, 21.382], [2.315, 2.195, 21.421], [0.006, 6.219, 21.41], [0.019, 0.859, 22.087], [-2.314, 4.883, 22.099], [4.617, 0.859, 22.326], [2.438, 4.929, 22.283], [2.268, 7.51, 23.278], [4.569, 3.451, 23.258], [-2.359, 7.486, 23.294], [0.232, 3.704, 23.227]]}, "structure_relaxed_in_r2scan": {"lattice_angstrom": [[9.227, 0.0, 0.0], [-4.614, 7.991, 0.0], [1.38, -1.049, 38.498]], "species": ["In", "In", "In", "In", "Ni", "In", "In", "In", "In", "Ni", "Ni", "Ni", "Ni", "Ni", "Ni", "Ni", "Ni", "Si", "Si", "Si", "Si", "Si", "Si", "Si", "Si", "Si", "C", "C", "C", "C", "C", "C", "C", "C", "C", "Si", "Si", "Si", "Si", "Si", "Si", "Si", "Si", "Si", "C", "C", "C", "C", "C", "C", "C", "C", "C", "Si", "Si", "Si", "Si", "Si", "Si", "Si", "Si", "Si", "C", "C", "C", "C", "C", "C", "C", "C", "C", "Si", "Si", "Si", "Si", "Si", "Si", "Si", "Si", "Si", "C", "C", "C", "C", "C", "C", "C", "C", "C", "Si", "Si", "Si", "Si", "Si", "Si", "Si", "Si", "Si", "C", "C", "C", "C", "C", "C", "C", "C", "C", "Si", "Si", "Si", "Si", "Si", "Si", "Si", "Si", "Si", "C", "C", "C", "C", "C", "C", "C", "C", "C", "Si", "Si", "Si", "Si", "Si", "Si", "Si", "Si", "Si", "C", "C", "C", "C", "C", "C", "C", "C", "C", "Si", "Si", "Si", "Si", "Si", "Si", "Si", "Si", "Si", "C", "C", "C", "C", "C", "C", "C", "C", "C", "Si", "Si", "Si", "Si", "Si", "Si", "Si", "Si", "Si", "Ni", "Ni", "Ni", "Ni", "In", "In", "In", "In", "In", "In", "In", "In", "Ni", "Ni", "Ni", "Ni", "In", "In", "In", "In", "Ni", "Ni", "Ni", "Ni", "In", "In", "In", "In", "In", "In", "In", "In", "Ni", "Ni", "Ni", "Ni", "In", "In", "In", "In", "Ni", "Ni", "Ni", "Ni", "In", "In", "In", "In"], "cartesian_positions_angstrom": [[5.517, 5.632, -13.845], [7.648, 2.091, -13.879], [3.155, 1.878, -13.521], [1.47, 6.15, -13.451], [-1.542, 4.494, -12.72], [-1.385, 7.096, -12.498], [0.83, 3.276, -12.37], [4.163, 7.818, -12.371], [5.486, 3.176, -12.129], [1.573, 1.0, -11.126], [5.92, 5.607, -11.125], [4.391, 1.089, -11.099], [3.116, 5.742, -11.136], [1.527, 7.514, -11.057], [0.191, 5.416, -11.085], [-1.378, 2.62, -11.067], [3.108, 3.242, -11.038], [-1.576, 4.594, -9.967], [6.326, 1.463, -9.863], [4.462, 4.606, -9.801], [1.738, 4.555, -9.804], [-0.13, 1.339, -9.711], [-0.257, 7.155, -9.71], [-2.777, 7.226, -9.708], [3.195, 7.335, -9.606], [2.971, 1.666, -9.588], [-1.548, 4.464, -7.997], [6.157, 1.745, -7.94], [4.599, 4.449, -7.919], [1.56, 4.449, -7.921], [0.004, 1.756, -7.855], [0.002, 7.109, -7.84], [-3.075, 7.119, -7.835], [3.073, 7.104, -7.768], [3.063, 1.763, -7.773], [6.159, 3.544, -7.347], [-0.009, 3.558, -7.34], [1.533, 6.215, -7.236], [-1.539, 6.209, -7.241], [4.633, 0.882, -7.227], [3.077, 3.562, -7.24], [4.621, 6.217, -7.229], [7.686, 0.896, -7.197], [1.52, 0.881, -7.178], [1.534, 6.208, -5.342], [4.622, 0.888, -5.337], [3.076, 3.557, -5.348], [4.619, 6.21, -5.339], [7.684, 0.895, -5.32], [6.153, 3.548, -5.404], [-1.538, 6.207, -5.346], [1.532, 0.885, -5.309], [-0.002, 3.557, -5.399], [3.074, 7.099, -4.722], [6.151, 1.785, -4.723], [4.621, 4.436, -4.732], [-3.075, 7.096, -4.714], [-0.004, 1.787, -4.722], [-1.538, 4.432, -4.743], [0.001, 7.099, -4.722], [3.078, 1.778, -4.72], [1.531, 4.438, -4.731], [3.076, 7.103, -2.836], [6.152, 1.776, -2.836], [4.614, 4.44, -2.836], [-3.076, 7.103, -2.836], [0.0, 1.776, -2.836], [-1.538, 4.44, -2.836], [0.0, 7.103, -2.836], [3.076, 1.776, -2.836], [1.538, 4.44, -2.836], [0.0, 0.0, -2.205], [7.69, 2.664, -2.205], [6.152, 5.327, -2.205], [-1.538, 7.991, -2.205], [1.538, 2.664, -2.205], [0.0, 5.327, -2.205], [1.538, 7.991, -2.205], [4.614, 2.664, -2.205], [3.076, 5.327, -2.205], [0.0, 0.0, -0.312], [7.69, 2.664, -0.312], [6.152, 5.327, -0.312], [-1.538, 7.991, -0.312], [1.538, 2.664, -0.312], [0.0, 5.327, -0.312], [1.538, 7.991, -0.312], [4.614, 2.664, -0.312], [3.076, 5.327, -0.312], [3.076, 7.103, 0.312], [6.152, 1.776, 0.312], [4.614, 4.44, 0.312], [-3.076, 7.103, 0.312], [0.0, 1.776, 0.312], [-1.538, 4.44, 0.312], [0.0, 7.103, 0.312], [3.076, 1.776, 0.312], [1.538, 4.44, 0.312], [3.076, 7.103, 2.199], [6.152, 1.776, 2.199], [4.614, 4.44, 2.199], [-3.076, 7.103, 2.199], [0.0, 1.776, 2.199], [-1.538, 4.44, 2.199], [0.0, 7.103, 2.199], [3.076, 1.776, 2.199], [1.538, 4.44, 2.199], [1.538, 6.215, 2.83], [4.614, 0.888, 2.83], [3.076, 3.552, 2.83], [4.614, 6.215, 2.83], [7.69, 0.888, 2.83], [6.152, 3.552, 2.83], [-1.538, 6.215, 2.83], [1.538, 0.888, 2.83], [0.0, 3.552, 2.83], [1.541, 6.21, 4.725], [4.616, 0.888, 4.722], [3.075, 3.555, 4.725], [4.616, 6.214, 4.709], [7.696, 0.888, 4.725], [6.156, 3.555, 4.725], [-1.538, 6.21, 4.725], [1.535, 0.888, 4.725], [0.002, 3.551, 4.733], [3.084, 7.099, 5.34], [6.159, 1.779, 5.344], [4.616, 4.446, 5.341], [-3.08, 7.099, 5.341], [0.002, 1.78, 5.37], [-1.532, 4.437, 5.37], [0.001, 7.097, 5.343], [3.072, 1.778, 5.344], [1.536, 4.437, 5.37], [3.072, 1.779, 7.221], [4.616, 4.45, 7.225], [6.162, 1.779, 7.219], [0.002, 7.094, 7.219], [-3.083, 7.096, 7.225], [3.089, 7.096, 7.222], [1.533, 4.434, 7.276], [-1.527, 4.434, 7.278], [0.003, 1.784, 7.277], [4.617, 2.663, 7.828], [-1.535, 7.99, 7.827], [1.54, 7.99, 7.825], [-3.069, 5.324, 7.867], [0.002, 0.004, 7.865], [3.074, 5.324, 7.865], [1.555, 2.654, 7.931], [0.003, 5.344, 7.932], [7.678, 2.654, 7.932], [4.617, 2.672, 9.678], [-1.543, 7.985, 9.677], [1.548, 7.986, 9.673], [-3.064, 5.32, 9.766], [0.001, 0.009, 9.762], [3.068, 5.322, 9.762], [1.575, 2.643, 9.871], [7.659, 2.642, 9.87], [0.004, 5.366, 9.869], [4.615, 4.402, 10.322], [-3.041, 7.122, 10.321], [3.043, 7.122, 10.32], [0.005, 7.217, 10.458], [3.179, 1.716, 10.46], [6.056, 1.716, 10.459], [-1.518, 4.429, 10.489], [0.003, 1.789, 10.483], [1.526, 4.43, 10.486], [6.112, 5.353, 11.873], [3.125, 5.357, 11.87], [4.615, 7.935, 11.868], [4.618, 0.887, 12.143], [4.607, 3.376, 12.963], [-2.154, 7.643, 12.964], [0.008, 3.564, 12.893], [2.156, 7.633, 12.962], [-2.388, 4.929, 14.39], [2.428, 4.945, 14.416], [0.01, 0.768, 14.397], [4.629, 0.888, 14.682], [2.306, 7.554, 15.607], [4.613, 3.545, 15.602], [-2.294, 7.567, 15.604], [-0.008, 3.566, 15.457], [6.97, 2.232, 16.279], [4.64, 6.216, 16.352], [2.283, 2.243, 16.256], [0.016, 6.174, 16.257], [0.028, 0.887, 16.959], [-2.276, 4.874, 16.951], [4.639, 0.881, 17.17], [2.339, 4.885, 16.995], [2.268, 7.536, 18.144], [4.585, 3.523, 18.131], [-2.252, 7.576, 18.137], [0.034, 3.565, 18.058], [0.011, 0.889, 19.558], [-2.298, 4.869, 19.563], [4.64, 0.908, 19.738], [2.316, 4.872, 19.671], [2.313, 7.551, 20.737], [4.609, 3.564, 20.703], [-2.328, 7.539, 20.723], [0.012, 3.58, 20.695], [6.977, 2.231, 21.46], [4.624, 6.206, 21.398], [2.311, 2.204, 21.426], [-0.001, 6.22, 21.408], [0.042, 0.854, 22.079], [-2.305, 4.893, 22.095], [4.605, 0.841, 22.317], [2.455, 4.916, 22.318], [2.245, 7.504, 23.296], [4.587, 3.45, 23.248], [-2.394, 7.479, 23.278], [0.219, 3.71, 23.235]]}}], "notes_on_the_results": {"notes": ["the search could add or remove atoms at the chemical potentials given, as if from a reservoir, and the interface energy includes what that gained; had the two crystals been their only source, with pure elements left over, the same cells would give 2.17 J/m², or less if those elements reacted in turn"]}, "run_times": ["structure search with the learned potential PET-MAD, 3 runs (152 to 218 atoms): 883 to 1,283 s each on 16 vCPUs (AMD EPYC).", "r²SCAN relaxation in our DFT code, 3 runs (152 to 218 atoms): 139 to 385 s each on 16 vCPUs (AMD EPYC, Intel Xeon).", "r²SCAN single point in our DFT code (152 atoms): 1,191 s on 16 vCPUs (AMD EPYC).", "r²SCAN single point in our DFT code, 2 runs (206 to 218 atoms): 150 to 282 s each on 16 vCPUs (AMD EPYC, Intel Xeon)."]}